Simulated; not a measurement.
{"formula": "YMoFe", "space_group": "R-3m", "property": "plasma frequency and Fermi velocity", "method": {"name": "r²SCAN", "program": "The DFT code and BoltzTraP2 26.3.1", "known_error": "In our tests on 28 metals, its plasma frequencies missed the measured ones by 13% in the median and were mostly too high, most of all in the magnets Fe and FeSn, at 1.7 and 2.6 times the measured."}, "notes": ["BoltzTraP2 interpolated the bands from 198 irreducible k-points. The sums over the Fermi surface are at 300 K, without spin–orbit coupling. The plasma frequency is Drude's, unscreened. All electrons are taken to have one mean free path λ, which isn't calculated. Correlations that make electrons heavier are left out.", "These are the figures of the magnetic order that is given, and can change much with that order.", "The remaining notes are on the crystal's structure and ground state.", "r²SCAN puts the magnetic metals Cr, Fe and Co too low in energy beside many of their compounds, so one that has been made can seem unstable, most of all where that element is among its competing phases.", "r²SCAN can give a metal moments that are too large, or that the real one lacks, and can choose the wrong order."], "structure": {"cell": {"a": 5.314, "c": 40.526}, "sites": [["Y", "6c", 0, 0, 0.2327], ["Y", "6c", 0, 0, 0.3191], ["Y", "6c", 0, 0, 0.4609], ["Mo", "18h", 0.1653, 0.8347, 0.6094], ["Fe", "3a", 0, 0, 0], ["Fe", "6c", 0, 0, 0.1165], ["Fe", "9d", 0.5, 0, 0.5]], "relaxed_in": "r²SCAN", "starting_structure": "a calculated one from the Alexandria database"}, "values": {"plasma_frequency_eV": 3.51, "rms_fermi_velocity_1e5_m_per_s": 3.21, "resistivity_times_mean_free_path_1e-16_ohm_m2": 13.9, "lowest_plasma_frequency_eV": 1.67, "highest_plasma_frequency_eV": 4.13, "resistivity_times_mean_free_path_along_best_axis_1e-16_ohm_m2": 10.4, "resistivity_times_mean_free_path_along_worst_axis_1e-16_ohm_m2": 42.5, "spin_polarisation_of_current_percent": 13}, "ground_state": {"method": "r²SCAN", "program": "dft", "energy_above_hull_meV_per_atom": 111, "magnetic_order": "ferrimagnetic"}, "notes_on_the_results": {"notes": ["The plasma frequency is 4.13 eV in the ab plane and 1.67 along c, with a root mean square of 3.51.", "The resistivity times λ is 10.4 × 10⁻¹⁶ Ω m² in the ab plane and 42.5 along c, with a harmonic mean of 13.9.", "The mean plasma frequency is 2.64 eV for the majority spin and 2.31 eV for the minority spin, which add in squares. In these sums the two spins have 0.43 and 0.41 states per eV and atom, with root-mean-square velocities of 3.37 and 3.03 × 10⁵ m/s. With one relaxation time, the current's spin polarisation is 13%, in favour of the majority spin."]}, "run_times": {"this_property": ["r²SCAN single point with band energies, 5 runs (18 atoms, 338 k-points, spin-polarised): from 43 s (bands at 42 k-points) to 2.2 min (bands at 320 k-points) on 16 vCPUs (Intel Xeon), summing to 8.2 min.", "BoltzTraP2, band interpolation and Boltzmann transport, 3 runs (18 atoms): from 5 s (28 bands, 42 irreducible k-points) to 6 s (27 bands, 198 irreducible k-points) on 4 vCPUs (AMD EPYC), summing to 16 s.", "Together these used 2.2 vCPU-hours."]}}